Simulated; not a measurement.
{"formula": "ZnNi2F6", "space_group": "P4_2/mnm", "property": "phonon spectrum", "method": {"name": "harmonic phonons by finite displacements in r²SCAN+U", "program": "The DFT code for the forces and phonopy 4.13 for the interpolation, with our own scripts for the force constants and sums", "known_error": "In our tests of r²SCAN on magnetic insulators, mostly with a U, the highest optical frequency at Γ, without any longitudinal shift, was typically 1% from the measured one and at worst 35% (17 crystals), and the entropy, which lacks the spins' part, up to 22% too low (4)."}, "notes": ["The force constants are from frozen waves at 6 distinct wavevectors, on a superlattice that is at least 9 Å across.", "The LO–TO splitting is from Born charges and ε∞ found by perturbation theory with PBEsol+U, on the crystal as relaxed in PBEsol+U, with a U of 6.2 eV on Ni, so the longitudinal modes and the highest frequency are less sure than the rest.", "The optical frequencies at Γ are without the shift of the longitudinal modes.", "On a superlattice under 10 Å across the displacements may be off by 5% or more, since it has few of the long waves on which they rest.", "The sums over the modes are given whether or not the crystal survives to each temperature, and leave out anharmonicity, thermal expansion and the spins' part.", "An instability between the calculated wavevectors could be missed, as could a weak one to a uniform strain.", "The Debye temperature is that of a Debye spectrum with the same mean frequency, and can lie far from the usual one, which rests on the sound waves.", "The dispersion's lines are in the reciprocal axes of the conventional cell, and run from Γ up to the wave that doubles the primitive cell. A point with * is interpolated, which is least sure for the lowest branches, and can make a real mode imaginary. At ζ = 0 the longitudinal modes have their shift for that direction. On a superlattice under 10 Å across, a low mode with * can be off by half or more, as one was in our test of HfVGe.", "The remaining notes are on the crystal's structure and ground state.", "In our tests on five chlorides and bromides, the gap in r²SCAN with a U was up to 1.5 eV too narrow. We have tested no fluoride, whose gap may be several eV too narrow.", "r²SCAN+U can choose the wrong magnetic order, or give one to a crystal that really has none."], "values": {"has_imaginary_modes": false, "highest_frequency_cm-1": 535, "optical_frequencies_at_gamma_cm-1": [60, 101, 101, 115, 115, 139, 145, 156, 165, 165, 191, 191, 196, 196, 214, 221, 224, 224, 228, 231, 239, 239, 241, 256, 268, 275, 275, 286, 286, 344, 344, 345, 345, 353, 371, 381, 385, 388, 395, 396, 396, 407, 407, 411, 425, 425, 482, 491, 502, 505, 530], "highest_longitudinal_frequency_at_gamma_cm-1": 532, "frequencies_at_zone_boundary_cm-1": {"Z": [54, 54, 54, 54, 93, 93, 117, 117, 139, 139, 173, 173, 182, 182, 187, 187, 195, 195, 199, 199, 206, 206, 249, 249, 255, 255, 269, 269, 277, 277, 300, 300, 319, 319, 359, 359, 374, 374, 388, 388, 392, 392, 401, 401, 413, 413, 421, 421, 484, 484, 501, 501, 523, 523], "M": [83, 83, 95, 95, 108, 108, 121, 121, 152, 152, 159, 159, 168, 168, 172, 172, 181, 181, 190, 190, 227, 227, 238, 238, 243, 243, 274, 274, 289, 289, 314, 314, 353, 353, 353, 353, 356, 356, 361, 361, 375, 375, 395, 395, 406, 406, 426, 426, 492, 492, 498, 498, 500, 500], "A": [88, 88, 96, 96, 101, 101, 152, 152, 163, 163, 166, 166, 168, 168, 169, 169, 174, 174, 180, 180, 192, 192, 210, 210, 268, 268, 293, 293, 305, 305, 306, 306, 328, 328, 351, 351, 360, 360, 369, 369, 376, 376, 393, 393, 412, 412, 422, 422, 490, 490, 499, 499, 500, 500], "X": [98, 98, 118, 118, 124, 124, 135, 135, 141, 141, 143, 143, 170, 170, 175, 175, 196, 196, 207, 207, 214, 214, 219, 219, 261, 261, 269, 269, 278, 278, 293, 293, 325, 325, 336, 336, 353, 353, 358, 358, 374, 374, 409, 409, 442, 442, 442, 442, 481, 481, 490, 490, 534, 534], "R": [108, 108, 112, 112, 126, 126, 135, 135, 136, 136, 158, 158, 176, 176, 181, 181, 196, 196, 197, 197, 205, 205, 209, 209, 246, 246, 265, 265, 304, 304, 306, 306, 319, 319, 325, 325, 354, 354, 367, 367, 369, 369, 423, 423, 427, 427, 440, 440, 472, 472, 514, 514, 521, 521]}, "dispersion_cm-1": {"(ζ, 0, 0)": {"ζ = 0": [0, 0, 0, 60, 101, 101, 115, 115, 139, 145, 156, 165, 168, 191, 191, 196, 210, 214, 221, 224, 228, 231, 239, 239, 239, 241, 256, 268, 275, 283, 286, 286, 344, 344, 345, 345, 353, 371, 381, 385, 388, 395, 396, 396, 407, 407, 411, 425, 482, 491, 502, 505, 530, 532], "ζ = 1/4*": [52, 75, 87, 99, 103, 113, 114, 126, 132, 141, 150, 159, 172, 175, 188, 195, 201, 203, 215, 215, 225, 228, 229, 233, 241, 246, 270, 271, 276, 281, 288, 291, 334, 337, 342, 347, 351, 354, 355, 366, 371, 383, 397, 418, 419, 423, 445, 457, 471, 475, 497, 502, 532, 534], "ζ = 1/2": [98, 98, 118, 118, 124, 124, 135, 135, 141, 141, 143, 143, 170, 170, 175, 175, 196, 196, 207, 207, 214, 214, 219, 219, 261, 261, 269, 269, 278, 278, 293, 293, 325, 325, 336, 336, 353, 353, 358, 358, 374, 374, 409, 409, 442, 442, 442, 442, 481, 481, 490, 490, 534, 534]}, "(ζ, ζ, 0)": {"ζ = 0": [0, 0, 0, 60, 101, 101, 115, 115, 139, 145, 156, 165, 168, 191, 191, 196, 210, 214, 221, 224, 228, 231, 239, 239, 239, 241, 256, 268, 275, 283, 286, 286, 344, 344, 345, 345, 353, 371, 381, 385, 388, 395, 396, 396, 407, 407, 411, 425, 482, 491, 502, 505, 530, 532], "ζ = 1/4*": [52, 71, 99, 115, 117, 120, 123, 129, 144, 147, 149, 150, 169, 173, 180, 182, 191, 200, 200, 204, 213, 224, 235, 241, 241, 263, 263, 266, 278, 287, 293, 301, 325, 332, 348, 350, 352, 354, 360, 373, 376, 388, 396, 404, 408, 426, 448, 451, 468, 476, 499, 505, 517, 530], "ζ = 1/2": [83, 83, 95, 95, 108, 108, 121, 121, 152, 152, 159, 159, 168, 168, 172, 172, 181, 181, 190, 190, 227, 227, 238, 238, 243, 243, 274, 274, 289, 289, 314, 314, 353, 353, 353, 353, 356, 356, 361, 361, 375, 375, 395, 395, 406, 406, 426, 426, 492, 492, 498, 498, 500, 500]}, "(0, 0, ζ)": {"ζ = 0": [0, 0, 0, 60, 101, 101, 115, 115, 139, 145, 156, 165, 165, 191, 191, 196, 196, 214, 221, 224, 224, 228, 231, 239, 239, 244, 256, 268, 275, 275, 286, 286, 344, 344, 345, 345, 371, 381, 385, 387, 395, 396, 396, 407, 407, 411, 425, 425, 482, 491, 497, 502, 508, 530], "ζ = 1/4*": [27, 27, 60, 70, 81, 81, 119, 131, 131, 157, 167, 167, 172, 174, 190, 190, 195, 195, 214, 214, 214, 221, 241, 248, 248, 254, 255, 273, 273, 279, 292, 292, 329, 329, 355, 355, 371, 378, 386, 388, 394, 394, 396, 408, 410, 410, 423, 423, 481, 492, 496, 502, 514, 528], "ζ = 1/2": [54, 54, 54, 54, 93, 93, 117, 117, 139, 139, 173, 173, 182, 182, 187, 187, 195, 195, 199, 199, 206, 206, 249, 249, 255, 255, 269, 269, 277, 277, 300, 300, 319, 319, 359, 359, 374, 374, 388, 388, 392, 392, 401, 401, 413, 413, 421, 421, 484, 484, 501, 501, 523, 523]}}, "density_of_states": {"bin_width_cm-1": 40, "percent_of_modes": [0, 2, 8, 11, 14, 10, 7, 8, 11, 8, 9, 3, 7, 2]}, "mean_frequency_cm-1": 280, "mean_frequency_by_element_cm-1": {"Zn": 193, "Ni": 236, "F": 309}, "debye_temperature_of_the_mean_frequency_K": 537, "widest_gap_cm-1": 0, "zero_point_energy_meV_per_atom": 52.1, "vibrational_free_energy_meV_per_atom": {"50 K": 52, "100 K": 50, "200 K": 40, "298 K": 21, "600 K": -77, "1000 K": -265}, "vibrational_entropy_J_per_K_mol_atoms": {"50 K": 1.2, "100 K": 5.3, "200 K": 14.8, "298 K": 22.6, "600 K": 38.5, "1000 K": 50.9}, "isochoric_heat_capacity_J_per_K_mol_atoms": {"50 K": 3.1, "100 K": 9.5, "200 K": 17.7, "298 K": 21.1, "600 K": 23.9, "1000 K": 24.5}, "isochoric_specific_heat_at_298_K_J_per_g_K": 0.639, "mean_on_site_force_constant_N_per_m": {"Zn": 179, "Ni": 234, "F": 125}, "rms_displacement_along_one_axis_at_298_K_Å": {"Zn": 0.08, "Ni": 0.074, "F": 0.099}, "rms_displacement_along_one_axis_at_0_K_Å": {"Zn": 0.041, "Ni": 0.04, "F": 0.061}, "rms_displacement_by_axis_at_298_K_Å": {"Zn": {"c": 0.073, "perpendicular to c": 0.084}, "Ni": {"c": 0.07, "perpendicular to c": 0.076}, "F": {"c": 0.086, "perpendicular to c": 0.105}}}, "structure": {"cell": {"a": 4.675, "c": 9.289}, "sites": [["Zn", "2a", 0, 0, 0], ["Ni", "4e", 0, 0, 0.3332], ["F", "4f", 0.305, 0.305, 0], ["F", "8j", 0.3027, 0.3027, 0.3322]], "relaxed_in": "r²SCAN+U (U = 2.4 eV on Ni)", "starting_structure": "a calculated one from the Alexandria database"}, "ground_state": {"method": "r²SCAN+U", "program": "dft", "energy_above_hull_meV_per_atom": 1, "magnetic_order": "antiferromagnetic"}, "notes_on_the_results": {"notes": ["The zone's boundary is listed only where a wave doubles the cell. The softest mode there has 37% of its kinetic energy on Ni, 34% on F and 28% on Zn, and moves the atoms mostly perpendicular to c. Zn moves furthest.", "The spectrum has no gap wider than 6 cm⁻¹.", "The forces are those of its calculated antiferromagnetic order at 0 K."]}, "run_times": {"this_property": ["r²SCAN+U single point (18 atoms, 64 k-points, spin-polarised): 31 s on 4 vCPUs (AMD EPYC).", "r²SCAN+U single point, 41 runs (spin-polarised): from 13 s (18 atoms, 64 k-points) to 59 s (36 atoms, 32 k-points) on 16 vCPUs, summing to 20 min.", "PBEsol+U single point, 2 runs (18 atoms, spin-polarised): 14 s (75 k-points) and 25 s (192 k-points) on 4 vCPUs (AMD EPYC).", "PBEsol+U relaxation (18 atoms, 75 k-points, spin-polarised, 5 steps): 20 s on 4 vCPUs (AMD EPYC).", "PBEsol+U single point with band energies (18 atoms, 192 k-points, bands at 59 k-points, spin-polarised): 23 s on 16 vCPUs (AMD EPYC).", "PBEsol+U single point with band energies (18 atoms, 192 k-points, bands at 10 k-points, spin-polarised): 33 s on 4 vCPUs (AMD EPYC).", "PBEsol+U DFPT permittivity and Born charges with their ground state (18 atoms, 75 k-points, further k-points of its own for the field's response, spin-polarised): 40 s on 16 vCPUs (AMD EPYC).", "phonopy, phonon spectrum and thermal properties from given force constants (18 atoms): 5 s on 4 vCPUs (AMD EPYC).", "phonopy, phonon density of states from given force constants (18 atoms): 3 s on 4 vCPUs (AMD EPYC).", "phonopy, phonon dispersion from given force constants (18 atoms): 2 s on 4 vCPUs (Intel Xeon).", "Together these used 5.8 vCPU-hours."]}}